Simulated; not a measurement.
{"formula": "La2Ni4InAs3", "space_group": "P-4m2", "property": "optical response and colour of a metal", "method": {"name": "r²SCAN", "program": "dft", "known_error": "In our tests on 21 metals, its reflectance near 633 nm missed the measured one by 4 percentage points in the median, but by 19 to 28 in copper, TiN and AuAl₂, and in an earlier test by 38 in VN."}, "notes": ["The spectrum is that of independent particles, without local fields or spin–orbit coupling. The free electrons' damping isn't calculated, but taken as 0.1 eV. The transitions between bands are smeared by 0.1 eV, and their lifetimes, which would smooth peaks and dips, are left out.", "A reflectance is a flat surface's at normal incidence, and the colour is that of its mirror reflection in daylight. They and ε are means over polarisations. The film is free-standing and has that mean ε, and the sunlight is AM1.5G. The sphere is far smaller than the wavelength, and a value for a range is a mean over photon energy. The dip is the lowest clear local minimum from 390 to 750 nm, and its place is only rough.", "r²SCAN misplaces the f levels of La, so the transitions from or to them are unreliable.", "The lowest plasmon is taken as the first energy at which ε₁ rises through zero with an ε₂ under 2, or under 5 if that zero is sharp. The strongest peak of energy loss can lie far higher. Over 8 eV ε₁ often grazes zero, so the plasmon can be many eV wide, and another zero could have counted. Its energy hasn't been tested against measurement."], "structure": {"cell": {"a": 4.206, "c": 9.997}, "sites": [["La", "2g", 0, 0.5, 0.2336], ["Ni", "1a", 0, 0, 0], ["Ni", "1b", 0.5, 0.5, 0], ["Ni", "2g", 0, 0.5, 0.6402], ["In", "1c", 0.5, 0.5, 0.5], ["As", "1d", 0, 0, 0.5], ["As", "2g", 0, 0.5, 0.8765]], "relaxed_in": "r²SCAN", "starting_structure": "a calculated one from the Alexandria database"}, "values": {"unscreened_plasma_energy_of_free_electrons_eV": 3.75, "least_unscreened_plasma_energy_over_polarisations_eV": 3.09, "polarisation_of_plasmon_and_onset": "across c", "lowest_plasmon_eV": 14.82, "interband_onset_eV": null, "reflectance_percent": {"450 nm": 42, "550 nm": 45, "633 nm": 48, "650 nm": 47}, "permittivity_at_633_nm": {"ε1": 2.4, "ε2": 16}, "dip_in_reflectance": {"wavelength_nm": 720, "reflectance_percent": 42}, "interband_ε2": {"0.5 eV": 55, "0.75 eV": 32, "1 eV": 17, "1.25 eV": 17, "1.5 eV": 16, "2 eV": 15, "3 eV": 9.6, "5 eV": 7.9}, "colour_CIELAB": {"L*": 73, "a*": 1, "b*": 4, "C*": 4}, "sunlight_absorbed_by_an_opaque_piece_percent": 49, "daylight_through_a_10_nm_film_percent": 32, "width_of_hyperbolic_range_eV": 0.0, "absorption_of_a_small_sphere_in_water_um2_per_um3": {"400 to 700 nm": 17, "700 to 1350 nm": 8.4}, "mean_interband_ε2_from_800_to_2500_nm": 24}, "ground_state": {"method": "r²SCAN", "program": "dft", "energy_above_hull_meV_per_atom": 77, "magnetic_order": "none"}, "notes_on_the_results": {"notes": ["The free electrons' plasma energy is 3.75 eV (4.0 across c and 3.1 along c). The plasmon is given for light polarised across c, where the crystal conducts best. That polarisation's ε₁ first rises through zero at 1.21 eV, but with an ε₂ of 18 that is too damped to count as a plasmon. The lowest zero that is sharp, or has little loss, is the plasmon at 14.82 eV.", "Up to 8 eV, the mean ε₂ of the transitions between bands has local peaks of 12 at 4.3 eV and 9.8 at 5.8 eV. For light polarised across c, the ε₂ of the transitions between bands is already over 1 at 0.3 eV, the lowest energy that is looked at, so no onset is given. A clear window, in which it stays under 1 just above the plasmon, is looked for only where the plasmon lies under 5 eV.", "At 633 nm, by axis, ε is 0.02 + 18i across c and 7.1 + 13i along c. Depending on the polarisation, it reflects 52% across c and 40% along c, a contrast of 11 points by the unrounded values.", "Between 0.5 and 5 eV, a small sphere of it in water absorbs with its most prominent peak at 1.60 eV, where its cross-section for each volume is 12 μm² per μm³ and ε is 1.2 + 8.8i for the polarisation that absorbs most. By 5 eV that cross-section has risen further, to 55. The sphere's plasmon needs ε₁ near −3.5 and a small ε₂.", "From 4.41 eV to 5.06 eV, ε₁ is negative for one polarisation and positive for another, and that is the widest of several such stretches. But to count as hyperbolic it has to be larger in size than ε₂ in both, and no such range is 0.05 eV wide. Within that stretch it comes nearest at 4.75 eV, where ε is −1.5 + 8.6i across c and 1.4 + 8.4i along c."]}, "run_times": {"this_property": ["r²SCAN single point with independent-particle optics (10 atoms, 300 k-points, 75-point k-mesh for the optics, 175 bands, k·p interpolation between the k-points): 1.7 min on 4 vCPUs (AMD EPYC)."]}}